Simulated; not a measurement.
{"formula": "CsRb2Np3O12", "space_group": "R-3m", "property": "refractive index and optical absorption", "method": {"name": "r²SCAN by independent particles, moved to HSE06's gap, without excitons, local fields, phonons or spin–orbit coupling", "program": "dft", "known_error": "In our tests on 54 crystals with direct gaps over 1.2 eV, it missed the refractive index measured below the gap by 3% on average, while Abbe numbers were about a quarter too high, and absorption near the edge was often only half the measured."}, "notes": ["The onsets share the error of HSE06's gap. In our three tests on gaps that end in an empty f level, HSE06 without spin–orbit coupling lay 0 to 1.1 eV above the measured optical gap.", "Coordinates of k are in the reciprocal axes of the conventional cell.", "The remaining notes are on the crystal's structure and ground state.", "Where empty 5f levels set the gap, that in r²SCAN can be far narrower than a hybrid functional's, and we haven't tested it against measurement.", "With spin–orbit coupling a gap in r²SCAN is usually too narrow, so it needn't be nearer the real one than the gap without."], "caution": "Some of these results are doubtful; see the notes after them.", "values": {"refractive_index_at_long_wavelengths": 2.03, "electronic_permittivity": 4.13, "refractive_index_at_589_nm": 2.14, "refractive_index_at_589_nm_by_polarisation": {"across c": 2.21, "along c": 2.0}, "birefringence_at_long_wavelengths": 0.12, "birefringence_at_589_nm": 0.215, "abbe_number": 11, "onset_of_direct_absorption_at_1_per_μm_eV": 3.27, "onset_above_band_gap_eV": 0.46, "onset_of_direct_absorption_at_10_per_μm_eV": 3.32, "direct_absorption_at_589_nm_per_μm": 0, "efficiency_of_an_ideal_solar_cell_0.5_μm_thick_by_direct_absorption_percent": 3.3}, "structure": {"cell": {"a": 7.967, "c": 18.624}, "sites": [["Cs", "3a", 0, 0, 0], ["Rb", "6c", 0, 0, 0.3891], ["Np", "9d", 0.5, 0, 0.5], ["O", "18h", 0.1287, 0.8713, 0.1446], ["O", "18h", 0.1319, 0.8681, 0.7397]], "relaxed_in": "r²SCAN", "starting_structure": "a calculated one from the Alexandria database"}, "ground_state": {"method": "r²SCAN", "program": "dft", "energy_above_hull_meV_per_atom": 53, "magnetic_order": "none"}, "notes_on_the_results": {"notes": ["Every transition is moved up by 1.58 eV, which makes the least direct gap 2.81 eV, as in HSE06. That is also its band gap.", "The transition across r²SCAN's least direct gap, at the zone-boundary point k = (0, 0, 1.5), is forbidden or nearly so: its Kane energy 2|p|²/m is under 0.01 eV. The first transition at that point whose mean Kane energy is 1 eV or more lies 2.10 eV higher.", "Direct absorption that is under 1 per μm, but can still matter in a thick piece, begins at the least direct gap of 2.81 eV.", "Some polarisation reaches 1 per μm at 3.26 eV, and at 3.61 eV all of them do, a spread of 0.35 eV. By axis, it is first reached at 3.26 eV across c and 3.61 eV along c.", "Up to 10 eV, the mean ε₂, smoothed by 0.1 eV, has peaks of 5.3 at 3.8 eV, 3.1 at 4.6 eV, 3.5 at 7.0 eV and 3.4 at 8.7 eV.", "Sunlight (AM1.5G) offers 3.0 mA/cm² above the band gap of 2.81 eV, of which a film 500 nm thick on a mirror, with no reflection at its front, absorbs 1.4. With only the radiative loss of a perfect absorber with that gap, a film's efficiency would be 3.3%. That is as uncertain as the absorption near the edge.", "The shift exceeds the gap that it corrects, so the strength of the absorption near the edge is uncertain. With an empty 5f shell, the real absorption can begin far under HSE06's gap. UO₃'s begins about 1 eV under it (Wei et al., Chem. Sci. 16, 6744, 2025), and uranyl salts absorb from 2.5 eV (Skrodzki et al., Sci. Rep. 8, 11629, 2018), though our HSE06 gives UO₂F₂ a gap of 5.0 eV. If p, d or f levels of Np form a band edge, spin–orbit coupling mixes them, which can brighten a weak or forbidden transition, though not one that parity forbids, and can shrink the spread between polarisations. r²SCAN misplaces the f levels of Np, so the transitions from or to them are unreliable.", "Spin–orbit coupling, which is left out, narrows the least direct gap by 0.47 eV, and may move the onsets by as much. The Abbe number would be lower, with the edge so near to blue light. A solar cell's efficiency could be far from this one."]}, "run_times": {"this_property": ["HSE06 single point with band energies (18 atoms, 50 k-points, bands at 2 k-points): 2.4 min on 16 vCPUs (Intel Xeon).", "r²SCAN single point with independent-particle optics, 2 runs (18 atoms, 4×4×4 k-mesh): 46 s (1 k-point for the optics, 62 empty bands) and 13 min (103 empty bands, k·p interpolation between the k-points) on 4 vCPUs (Intel Xeon).", "Together these used 93 vCPU-minutes."]}}